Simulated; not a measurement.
{"formula": "NdNi2In", "space_group": "Pmma", "property": "plasma frequency and Fermi velocity", "method": {"name": "r²SCAN", "program": "Our DFT code and BoltzTraP2 26.3.1", "known_error": "In our tests on 28 metals, its plasma frequencies missed the measured ones by 13% in the median and were mostly too high, most of all in the magnets Fe and FeSn, at 1.7 and 2.6 times the measured."}, "notes": ["BoltzTraP2 interpolated the bands from 1533 irreducible k-points. The sums over the Fermi surface are at 300 K, without spin–orbit coupling. The plasma frequency is Drude's, unscreened. All electrons are taken to have one mean free path λ, which isn't calculated. Correlations that make electrons heavier are left out.", "The remaining notes are on the crystal's structure and ground state.", "Nd is calculated as trivalent, with its 4f electrons held in the core, so their moment and levels are left out. Its PAW file is pslibrary's, regenerated with an added f projector that was set by agreement with VASP."], "values": {"plasma_frequency_eV": 3.69, "rms_fermi_velocity_1e5_m_per_s": 4.3, "resistivity_times_mean_free_path_1e-16_ohm_m2": 16.6, "lowest_plasma_frequency_eV": 3.22, "highest_plasma_frequency_eV": 3.99, "resistivity_times_mean_free_path_along_best_axis_1e-16_ohm_m2": 14.3, "resistivity_times_mean_free_path_along_worst_axis_1e-16_ohm_m2": 21.3}, "structure": {"cell": {"a": 5.172, "b": 4.051, "c": 7.104}, "sites": [["Nd", "2e", 0.25, 0, 0.2748], ["Ni", "2b", 0, 0.5, 0], ["Ni", "2e", 0.25, 0, 0.895], ["In", "2f", 0.25, 0.5, 0.6603]], "relaxed_in": "r²SCAN", "starting_structure": "a calculated one from the Materials Project"}, "ground_state": {"method": "r²SCAN", "program": "our DFT code", "energy_above_hull_meV_per_atom": 0, "magnetic_order_without_4f_moments": "none"}, "notes_on_the_results": {"notes": ["The plasma frequency is 3.99 eV along b, 3.81 along a and 3.22 along c, with a root mean square of 3.69. On their own k-mesh, these sums have 0.52 states per eV and atom at the Fermi level.", "The resistivity times λ is 14.3 × 10⁻¹⁶ Ω m² along b, 15.6 along a and 21.3 along c, with a harmonic mean of 16.6."]}, "run_times": {"this_property": ["Our DFT code, r²SCAN single point with band energies (8 atoms, 280 k-points, bands at 96 k-points): 26 s on 4 vCPUs (AMD EPYC).", "Our DFT code, r²SCAN single point with band energies, 7 runs (8 atoms, 280 k-points): from 11 s (bands at 320 k-points) to 21 s (bands at 766 k-points) on 16 vCPUs (AMD EPYC), summing to 1.7 min.", "BoltzTraP2, band interpolation and Boltzmann transport, 4 runs (8 atoms, 6 bands): from 4 s (96 irreducible k-points) to 16 s (1,533 irreducible k-points) on 4 vCPUs (AMD EPYC), summing to 32 s.", "Together these used 31 vCPU-minutes."]}}